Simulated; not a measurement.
{"material": "amorphous LaPO₄ on GaN", "family": "amorphous insulators on GaN and silicon carbide", "design": {"channel": "GaN", "host": "P", "guest": "La", "share": 0.5, "nitrogen": 0}, "what": "one periodic stack of amorphous LaPO₄ and GaN(0001), with two interfaces", "formula": "Ga120La18H18N120O81P18", "method": "Quenched from the melt with the learned potential PET-MAD, and partly relaxed in r²SCAN with the channel's inner planes held. The barriers use this stack's line-up, HSE06 edges for the channel, and dielectric-dependent PBE0 edges for the vibrating glass. The channel is two mirrored halves, whose backs are capped with hydrogen and face each other across a gap.", "check_against_measurements": {"summary": "Barriers for holes were compared with 18 photoemission values from three groups, mostly of simple oxides on GaN. A change of insulator within one group's values was 0.63 eV off, against 1.03 eV for predicting no change, but among the metal oxides alone it was hardly better than predicting no change. Barriers for electrons failed the same check (1.6 eV off, no better than no change), and oxynitrides, the interface's own dipole and the other properties are unchecked.", "properties": {"barrier for holes": {"bar": "missed, with an error in a change of 0.63 eV, where 0.5 was allowed and predicting no change gives 1.03", "least_change_taken_as_resolved": "0.65 eV"}}, "failed": {"barrier for electrons": "an error in a change of 1.63 eV, against a bar of 0.50 and 1.60 for predicting no change"}}, "known_limit": "Against 12 measured cases on GaN and SiC, ten of this method's conduction edges were within about 0.8 eV, as often high as low. MgO's was about 3 eV too low, and that of an oxide of Al and Ti 1.5 eV too high. So a change in the barrier for electrons between insulators was no better than predicting none.", "caveats": ["By our own rule, a cell is partly crystallised if its cations' strongest Bragg peak is over half a perfect crystal's. Glassy ones have 0.15 to 0.4 of it, and some lie between.", "The hybrid's gaps of these glasses can miss those of real films by about 2 eV either way. Silica's is 9.9 eV against a measured 8.9 (Afanas'ev and Stesmans, 2000), and MgO's barriers on GaN are 2.3 eV for holes and 0.1 for electrons, against a measured 1.2 and 2.8 (Supardan and colleagues, 2019)."], "against_photoemission": "This very pair wasn't compared. In the check's La₂O₃ on GaN, the barrier for holes is 0.97 eV below one group's measured value. This design may miss by another amount.", "quench_ps": 13.8, "partly_crystallised": false, "strongest_bragg_peak_of_the_cations": 0.25, "barriers_ev": {"electrons": 3.429, "holes": 0.912}, "r2scan_gap_at_one_k_point_ev": 1.825, "largest_force_left_ev_angstrom": 0.131, "structure_from_learned_potential": {"lattice_angstrom": [[9.567, 5.524, 0.0], [-9.567, 5.524, 0.0], [0.0, 0.0, 47.215]], "sites_fractional": [["Ga", 0.0073, 0.4971, 0.5928], ["Ga", 0.1623, 0.8305, 0.5939], ["Ga", 0.0011, 0.9997, 0.593], ["Ga", 0.1814, 0.3343, 0.5928], ["Ga", 0.3321, 0.6727, 0.5923], ["Ga", 0.3326, 0.1705, 0.5972], ["Ga", 0.4762, 0.4811, 0.5955], ["Ga", 0.6668, 0.8345, 0.5969], ["Ga", 0.5011, 0.0019, 0.5915], ["Ga", 0.6653, 0.3261, 0.594], ["Ga", 0.8284, 0.6621, 0.5876], ["Ga", 0.8379, 0.1679, 0.5952], ["N", 0.1652, 0.6679, 0.579], ["N", 0.3292, 0.9997, 0.5818], ["N", 0.1684, 0.163, 0.5794], ["N", 0.3344, 0.5112, 0.5788], ["N", 0.5022, 0.835, 0.5809], ["N", 0.5016, 0.331, 0.5813], ["N", 0.656, 0.657, 0.5839], ["N", 0.8319, 0.9976, 0.5811], ["N", 0.6705, 0.1662, 0.5796], ["N", 0.8346, 0.4953, 0.5826], ["N", 0.9957, 0.8274, 0.5796], ["N", 0.0097, 0.3326, 0.5807], ["Ga", 0.1669, 0.6671, 0.5384], ["Ga", 0.3323, 0.0007, 0.5397], ["Ga", 0.1676, 0.1663, 0.5388], ["Ga", 0.3332, 0.5014, 0.5383], ["Ga", 0.5006, 0.8334, 0.5392], ["Ga", 0.4994, 0.3324, 0.5396], ["Ga", 0.6628, 0.6656, 0.5396], ["Ga", 0.833, 0.0001, 0.5398], ["Ga", 0.6678, 0.1666, 0.5387], ["Ga", 0.8334, 0.4976, 0.5387], ["Ga", 0.0014, 0.8344, 0.5382], ["Ga", 0.0014, 0.3324, 0.5393], ["N", 0.0, 0.5, 0.5257], ["N", 0.1667, 0.8333, 0.5257], ["N", 0.0, 0.0, 0.5257], ["N", 0.1667, 0.3333, 0.5257], ["N", 0.3333, 0.6667, 0.5257], ["N", 0.3333, 0.1667, 0.5257], ["N", 0.5, 0.5, 0.5257], ["N", 0.6667, 0.8333, 0.5257], ["N", 0.5, 0.0, 0.5257], ["N", 0.6667, 0.3333, 0.5257], ["N", 0.8333, 0.6667, 0.5257], ["N", 0.8333, 0.1667, 0.5257], ["Ga", 0.0, 0.5, 0.4842], ["Ga", 0.1667, 0.8333, 0.4842], ["Ga", 0.0, 0.0, 0.4842], ["Ga", 0.1667, 0.3333, 0.4842], ["Ga", 0.3333, 0.6667, 0.4842], ["Ga", 0.3333, 0.1667, 0.4842], ["Ga", 0.5, 0.5, 0.4842], ["Ga", 0.6667, 0.8333, 0.4842], ["Ga", 0.5, 0.0, 0.4842], ["Ga", 0.6667, 0.3333, 0.4842], ["Ga", 0.8333, 0.6667, 0.4842], ["Ga", 0.8333, 0.1667, 0.4842], ["N", 0.1667, 0.6667, 0.4707], ["N", 0.3333, 1.0, 0.4707], ["N", 0.1667, 0.1667, 0.4707], ["N", 0.3333, 0.5, 0.4707], ["N", 0.5, 0.8333, 0.4707], ["N", 0.5, 0.3333, 0.4707], ["N", 0.6667, 0.6667, 0.4707], ["N", 0.8333, 1.0, 0.4707], ["N", 0.6667, 0.1667, 0.4707], ["N", 0.8333, 0.5, 0.4707], ["N", 0.0, 0.8333, 0.4707], ["N", 1.0, 0.3333, 0.4707], ["Ga", 0.1667, 0.6667, 0.4292], ["Ga", 0.3333, 1.0, 0.4292], ["Ga", 0.1667, 0.1667, 0.4292], ["Ga", 0.3333, 0.5, 0.4292], ["Ga", 0.5, 0.8333, 0.4292], ["Ga", 0.5, 0.3333, 0.4292], ["Ga", 0.6667, 0.6667, 0.4292], ["Ga", 0.8333, 1.0, 0.4292], ["Ga", 0.6667, 0.1667, 0.4292], ["Ga", 0.8333, 0.5, 0.4292], ["Ga", 0.0, 0.8333, 0.4292], ["Ga", 1.0, 0.3333, 0.4292], ["N", 0.0, 0.5, 0.4157], ["N", 0.1667, 0.8333, 0.4157], ["N", 0.0, 0.0, 0.4157], ["N", 0.1667, 0.3333, 0.4157], ["N", 0.3333, 0.6667, 0.4157], ["N", 0.3333, 0.1667, 0.4157], ["N", 0.5, 0.5, 0.4157], ["N", 0.6667, 0.8333, 0.4157], ["N", 0.5, 0.0, 0.4157], ["N", 0.6667, 0.3333, 0.4157], ["N", 0.8333, 0.6667, 0.4157], ["N", 0.8333, 0.1667, 0.4157], ["Ga", 0.0, 0.5, 0.3742], ["Ga", 0.1667, 0.8333, 0.3742], ["Ga", 0.0, 0.0, 0.3742], ["Ga", 0.1667, 0.3333, 0.3742], ["Ga", 0.3333, 0.6667, 0.3742], ["Ga", 0.3333, 0.1667, 0.3742], ["Ga", 0.5, 0.5, 0.3742], ["Ga", 0.6667, 0.8333, 0.3742], ["Ga", 0.5, 0.0, 0.3742], ["Ga", 0.6667, 0.3333, 0.3742], ["Ga", 0.8333, 0.6667, 0.3742], ["Ga", 0.8333, 0.1667, 0.3742], ["N", 0.1667, 0.6667, 0.3607], ["N", 0.3333, 1.0, 0.3607], ["N", 0.1667, 0.1667, 0.3607], ["N", 0.3333, 0.5, 0.3607], ["N", 0.5, 0.8333, 0.3607], ["N", 0.5, 0.3333, 0.3607], ["N", 0.6667, 0.6667, 0.3607], ["N", 0.8333, 1.0, 0.3607], ["N", 0.6667, 0.1667, 0.3607], ["N", 0.8333, 0.5, 0.3607], ["N", 0.0, 0.8333, 0.3607], ["N", 1.0, 0.3333, 0.3607], ["H", 0.3333, 1.0, 0.3391], ["H", 0.1667, 0.1667, 0.3391], ["H", 0.3333, 0.5, 0.3391], ["H", 0.5, 0.8333, 0.3391], ["H", 0.6667, 0.6667, 0.3391], ["H", 0.6667, 0.1667, 0.3391], ["H", 0.8333, 0.5, 0.3391], ["H", 0.0, 0.8333, 0.3391], ["H", 1.0, 0.3333, 0.3391], ["Ga", 0.9988, 0.4998, 0.9984], ["Ga", 0.1698, 0.8361, 0.0003], ["Ga", 0.0003, 0.999, 0.0007], ["Ga", 0.1667, 0.3359, 0.0067], ["Ga", 0.3387, 0.6701, 0.9957], ["Ga", 0.3386, 0.1686, 0.0021], ["Ga", 0.5017, 0.4936, 0.999], ["Ga", 0.673, 0.8418, 0.0017], ["Ga", 0.4999, 0.0021, 0.0015], ["Ga", 0.6707, 0.333, 0.0014], ["Ga", 0.8292, 0.6688, 0.9958], ["Ga", 0.8343, 0.168, 0.0014], ["N", 0.1698, 0.667, 0.0112], ["N", 0.3325, 0.9998, 0.0154], ["N", 0.1681, 0.1678, 0.013], ["N", 0.3359, 0.5022, 0.0124], ["N", 0.5016, 0.8348, 0.0129], ["N", 0.5029, 0.3324, 0.0149], ["N", 0.664, 0.6684, 0.0127], ["N", 0.8385, 0.0035, 0.0153], ["N", 0.6683, 0.1633, 0.0148], ["N", 0.8382, 0.5078, 0.0128], ["N", 0.0004, 0.8324, 0.0122], ["N", 0.9998, 0.3357, 0.0143], ["Ga", 0.1676, 0.6666, 0.0538], ["Ga", 0.3332, 0.9994, 0.0559], ["Ga", 0.1667, 0.1653, 0.0558], ["Ga", 0.3363, 0.503, 0.0549], ["Ga", 0.4999, 0.8332, 0.0546], ["Ga", 0.5009, 0.3337, 0.0556], ["Ga", 0.6671, 0.6668, 0.0543], ["Ga", 0.8337, 0.0002, 0.0559], ["Ga", 0.6665, 0.166, 0.0556], ["Ga", 0.8347, 0.5023, 0.0543], ["Ga", 0.9993, 0.8317, 0.0543], ["Ga", 0.9984, 0.3339, 0.056], ["N", 0.0, 0.5, 0.0686], ["N", 0.1667, 0.8333, 0.0686], ["N", 0.0, 0.0, 0.0686], ["N", 0.1667, 0.3333, 0.0686], ["N", 0.3333, 0.6667, 0.0686], ["N", 0.3333, 0.1667, 0.0686], ["N", 0.5, 0.5, 0.0686], ["N", 0.6667, 0.8333, 0.0686], ["N", 0.5, 0.0, 0.0686], ["N", 0.6667, 0.3333, 0.0686], ["N", 0.8333, 0.6667, 0.0686], ["N", 0.8333, 0.1667, 0.0686], ["Ga", 0.0, 0.5, 0.11], ["Ga", 0.1667, 0.8333, 0.11], ["Ga", 0.0, 0.0, 0.11], ["Ga", 0.1667, 0.3333, 0.11], ["Ga", 0.3333, 0.6667, 0.11], ["Ga", 0.3333, 0.1667, 0.11], ["Ga", 0.5, 0.5, 0.11], ["Ga", 0.6667, 0.8333, 0.11], ["Ga", 0.5, 0.0, 0.11], ["Ga", 0.6667, 0.3333, 0.11], ["Ga", 0.8333, 0.6667, 0.11], ["Ga", 0.8333, 0.1667, 0.11], ["N", 0.1667, 0.6667, 0.1236], ["N", 0.3333, 1.0, 0.1236], ["N", 0.1667, 0.1667, 0.1236], ["N", 0.3333, 0.5, 0.1236], ["N", 0.5, 0.8333, 0.1236], ["N", 0.5, 0.3333, 0.1236], ["N", 0.6667, 0.6667, 0.1236], ["N", 0.8333, 1.0, 0.1236], ["N", 0.6667, 0.1667, 0.1236], ["N", 0.8333, 0.5, 0.1236], ["N", 0.0, 0.8333, 0.1236], ["N", 1.0, 0.3333, 0.1236], ["Ga", 0.1667, 0.6667, 0.165], ["Ga", 0.3333, 1.0, 0.165], ["Ga", 0.1667, 0.1667, 0.165], ["Ga", 0.3333, 0.5, 0.165], ["Ga", 0.5, 0.8333, 0.165], ["Ga", 0.5, 0.3333, 0.165], ["Ga", 0.6667, 0.6667, 0.165], ["Ga", 0.8333, 1.0, 0.165], ["Ga", 0.6667, 0.1667, 0.165], ["Ga", 0.8333, 0.5, 0.165], ["Ga", 0.0, 0.8333, 0.165], ["Ga", 1.0, 0.3333, 0.165], ["N", 0.0, 0.5, 0.1786], ["N", 0.1667, 0.8333, 0.1786], ["N", 0.0, 0.0, 0.1786], ["N", 0.1667, 0.3333, 0.1786], ["N", 0.3333, 0.6667, 0.1786], ["N", 0.3333, 0.1667, 0.1786], ["N", 0.5, 0.5, 0.1786], ["N", 0.6667, 0.8333, 0.1786], ["N", 0.5, 0.0, 0.1786], ["N", 0.6667, 0.3333, 0.1786], ["N", 0.8333, 0.6667, 0.1786], ["N", 0.8333, 0.1667, 0.1786], ["Ga", 0.0, 0.5, 0.22], ["Ga", 0.1667, 0.8333, 0.22], ["Ga", 0.0, 0.0, 0.22], ["Ga", 0.1667, 0.3333, 0.22], ["Ga", 0.3333, 0.6667, 0.22], ["Ga", 0.3333, 0.1667, 0.22], ["Ga", 0.5, 0.5, 0.22], ["Ga", 0.6667, 0.8333, 0.22], ["Ga", 0.5, 0.0, 0.22], ["Ga", 0.6667, 0.3333, 0.22], ["Ga", 0.8333, 0.6667, 0.22], ["Ga", 0.8333, 0.1667, 0.22], ["N", 0.1667, 0.6667, 0.2336], ["N", 0.3333, 1.0, 0.2336], ["N", 0.1667, 0.1667, 0.2336], ["N", 0.3333, 0.5, 0.2336], ["N", 0.5, 0.8333, 0.2336], ["N", 0.5, 0.3333, 0.2336], ["N", 0.6667, 0.6667, 0.2336], ["N", 0.8333, 1.0, 0.2336], ["N", 0.6667, 0.1667, 0.2336], ["N", 0.8333, 0.5, 0.2336], ["N", 0.0, 0.8333, 0.2336], ["N", 1.0, 0.3333, 0.2336], ["H", 0.3333, 1.0, 0.2552], ["H", 0.1667, 0.1667, 0.2552], ["H", 0.3333, 0.5, 0.2552], ["H", 0.5, 0.8333, 0.2552], ["H", 0.6667, 0.6667, 0.2552], ["H", 0.6667, 0.1667, 0.2552], ["H", 0.8333, 0.5, 0.2552], ["H", 0.0, 0.8333, 0.2552], ["H", 1.0, 0.3333, 0.2552], ["O", 0.0504, 0.5176, 0.632], ["P", 0.602, 0.5659, 0.6882], ["O", 0.4274, 0.4798, 0.8959], ["O", 0.3647, 0.2683, 0.8657], ["O", 0.9179, 0.5795, 0.7266], ["O", 0.3437, 0.0131, 0.9193], ["O", 0.7889, 0.6415, 0.8154], ["O", 0.3844, 0.152, 0.6367], ["O", 0.4178, 0.1876, 0.7704], ["O", 0.8641, 0.0032, 0.7251], ["O", 0.9088, 0.4462, 0.7946], ["O", 0.9425, 0.5854, 0.9283], ["O", 0.4155, 0.6851, 0.7044], ["La", 0.6295, 0.6387, 0.8599], ["O", 0.2343, 0.4256, 0.7002], ["P", 0.3651, 0.7945, 0.7895], ["O", 0.2262, 0.2611, 0.7684], ["O", 0.5387, 0.1371, 0.6769], ["P", 0.9499, 0.9651, 0.851], ["O", 0.0935, 0.0258, 0.8633], ["O", 0.1294, 0.8028, 0.8908], ["P", 0.856, 0.0229, 0.9501], ["O", 0.9413, 0.9023, 0.8196], ["O", 0.3715, 0.683, 0.9578], ["P", 0.9476, 0.3535, 0.8118], ["P", 0.2233, 0.0208, 0.7121], ["La", 0.5342, 0.1244, 0.7378], ["O", 0.9031, 0.0699, 0.8445], ["O", 0.5319, 0.4936, 0.6613], ["O", 0.7145, 0.6349, 0.9035], ["O", 0.4195, 0.3617, 0.8023], ["La", 0.95, 0.8003, 0.9162], ["La", 0.2524, 0.9438, 0.8516], ["O", 0.2885, 0.9255, 0.7137], ["La", 0.6723, 0.0251, 0.8147], ["O", 0.3118, 0.69, 0.6327], ["O", 0.6406, 0.1556, 0.7814], ["P", 0.7704, 0.0573, 0.7135], ["O", 0.1704, 0.3095, 0.8803], ["La", 0.5255, 0.8552, 0.6678], ["O", 0.8653, 0.0282, 0.9182], ["P", 0.3406, 0.0173, 0.9509], ["O", 0.6826, 0.3892, 0.7451], ["La", 0.2796, 0.7563, 0.9163], ["O", 0.8731, 0.1574, 0.9632], ["O", 0.1404, 0.7784, 0.6324], ["O", 0.5042, 0.467, 0.9611], ["La", 0.9251, 0.2359, 0.8809], ["O", 0.2009, 0.8766, 0.9604], ["P", 0.7648, 0.5318, 0.7313], ["O", 0.6714, 0.0459, 0.8747], ["P", 0.5158, 0.2793, 0.8623], ["O", 0.4084, 0.8801, 0.8735], ["O", 0.8116, 0.2076, 0.7196], ["P", 0.3229, 0.3877, 0.8733], ["O", 0.5139, 0.0216, 0.6313], ["O", 0.3187, 0.3531, 0.6206], ["O", 0.2153, 0.6677, 0.7876], ["O", 0.9756, 0.9969, 0.961], ["La", 0.6666, 0.4188, 0.9301], ["O", 0.0774, 0.4305, 0.8308], ["O", 0.9821, 0.7914, 0.7799], ["O", 0.8576, 0.2109, 0.6319], ["P", 0.1651, 0.6629, 0.6449], ["La", 0.5638, 0.6652, 0.9376], ["O", 0.3454, 0.5455, 0.7483], ["La", 0.9993, 0.0485, 0.7732], ["O", 0.6643, 0.84, 0.6353], ["O", 0.6984, 0.32, 0.9651], ["O", 0.9799, 0.2594, 0.7922], ["O", 0.0373, 0.9925, 0.6294], ["La", 0.264, 0.467, 0.7991], ["O", 0.6165, 0.9554, 0.7226], ["P", 0.5545, 0.8942, 0.8753], ["O", 0.3372, 0.1449, 0.9629], ["La", 0.6585, 0.3553, 0.7996], ["O", 0.7628, 0.0401, 0.6806], ["O", 0.3606, 0.4813, 0.8467], ["O", 0.1133, 0.5104, 0.911], ["O", 0.3893, 0.8713, 0.7609], ["P", 0.5222, 0.1545, 0.6459], ["La", 0.2797, 0.2651, 0.6697], ["O", 0.7129, 0.8978, 0.9614], ["O", 0.0497, 0.7538, 0.829], ["O", 0.4641, 0.0034, 0.9628], ["La", 0.6179, 0.7681, 0.7513], ["O", 0.6168, 0.4211, 0.8488], ["La", 0.9158, 0.949, 0.6671], ["O", 0.3905, 0.8934, 0.8139], ["O", 0.849, 0.8416, 0.8689], ["O", 0.678, 0.7241, 0.689], ["O", 0.4653, 0.7338, 0.7923], ["O", 0.0531, 0.1977, 0.6704], ["P", 0.3545, 0.5383, 0.7164], ["O", 0.8018, 0.683, 0.9584], ["O", 0.1597, 0.6506, 0.6762], ["O", 0.644, 0.2907, 0.6333], ["P", 0.3207, 0.2232, 0.7867], ["O", 0.2167, 0.0989, 0.8047], ["O", 0.7371, 0.6389, 0.7454], ["P", 0.9862, 0.4739, 0.9297], ["O", 0.7028, 0.5117, 0.6988], ["O", 0.5635, 0.2629, 0.8909], ["La", 0.128, 0.7518, 0.7479], ["O", 0.1206, 0.9713, 0.7377], ["O", 0.5777, 0.8232, 0.849], ["La", 0.942, 0.3162, 0.6711], ["O", 0.8212, 0.2652, 0.8322], ["O", 0.5415, 0.8052, 0.9014], ["O", 0.7581, 0.9313, 0.781], ["O", 0.0266, 0.4659, 0.9609], ["O", 0.8625, 0.3388, 0.9176], ["O", 0.3401, 0.1737, 0.7131], ["P", 0.9392, 0.7561, 0.8111], ["O", 0.4915, 0.167, 0.8406], ["O", 0.1421, 0.0028, 0.6847], ["O", 0.4847, 0.5056, 0.7127]]}, "structure_after_r2scan": {"lattice_angstrom": [[9.567, 5.524, 0.0], [-9.567, 5.524, 0.0], [0.0, 0.0, 47.215]], "sites_fractional": [["Ga", 0.0057, 0.4966, 0.5934], ["Ga", 0.1626, 0.8298, 0.5932], ["Ga", 0.9936, 0.9923, 0.5938], ["Ga", 0.1814, 0.3358, 0.5939], ["Ga", 0.3319, 0.6722, 0.5929], ["Ga", 0.3335, 0.1681, 0.5961], ["Ga", 0.476, 0.4832, 0.5973], ["Ga", 0.6657, 0.8351, 0.5972], ["Ga", 0.5016, 0.0018, 0.5918], ["Ga", 0.6643, 0.3274, 0.5945], ["Ga", 0.831, 0.6666, 0.5893], ["Ga", 0.8375, 0.1695, 0.5955], ["N", 0.1649, 0.6663, 0.579], ["N", 0.3301, 0.999, 0.5811], ["N", 0.1643, 0.1591, 0.5812], ["N", 0.3351, 0.5112, 0.5789], ["N", 0.5004, 0.835, 0.5806], ["N", 0.4998, 0.3325, 0.5814], ["N", 0.6573, 0.6585, 0.584], ["N", 0.8298, 0.999, 0.5809], ["N", 0.6695, 0.1675, 0.5797], ["N", 0.8337, 0.4969, 0.5828], ["N", 0.9983, 0.8275, 0.5786], ["N", 0.0105, 0.3341, 0.5807], ["Ga", 0.167, 0.6668, 0.5386], ["Ga", 0.3326, 0.0003, 0.5396], ["Ga", 0.1665, 0.1655, 0.5398], ["Ga", 0.3335, 0.5017, 0.5386], ["Ga", 0.5002, 0.8333, 0.5394], ["Ga", 0.4995, 0.3334, 0.5399], ["Ga", 0.6628, 0.6654, 0.5403], ["Ga", 0.8325, 0.0002, 0.54], ["Ga", 0.6677, 0.1667, 0.539], ["Ga", 0.8335, 0.4984, 0.5393], ["Ga", 0.0012, 0.8339, 0.5381], ["Ga", 0.0019, 0.3328, 0.5396], ["N", 0.0, 0.5, 0.5257], ["N", 0.1667, 0.8333, 0.5257], ["N", 0.0, 0.0, 0.5257], ["N", 0.1667, 0.3333, 0.5257], ["N", 0.3333, 0.6667, 0.5257], ["N", 0.3333, 0.1667, 0.5257], ["N", 0.5, 0.5, 0.5257], ["N", 0.6667, 0.8333, 0.5257], ["N", 0.5, 0.0, 0.5257], ["N", 0.6667, 0.3333, 0.5257], ["N", 0.8333, 0.6667, 0.5257], ["N", 0.8333, 0.1667, 0.5257], ["Ga", 0.0, 0.5, 0.4842], ["Ga", 0.1667, 0.8333, 0.4842], ["Ga", 0.0, 0.0, 0.4842], ["Ga", 0.1667, 0.3333, 0.4842], ["Ga", 0.3333, 0.6667, 0.4842], ["Ga", 0.3333, 0.1667, 0.4842], ["Ga", 0.5, 0.5, 0.4842], ["Ga", 0.6667, 0.8333, 0.4842], ["Ga", 0.5, 0.0, 0.4842], ["Ga", 0.6667, 0.3333, 0.4842], ["Ga", 0.8333, 0.6667, 0.4842], ["Ga", 0.8333, 0.1667, 0.4842], ["N", 0.1667, 0.6667, 0.4707], ["N", 0.3333, 1.0, 0.4707], ["N", 0.1667, 0.1667, 0.4707], ["N", 0.3333, 0.5, 0.4707], ["N", 0.5, 0.8333, 0.4707], ["N", 0.5, 0.3333, 0.4707], ["N", 0.6667, 0.6667, 0.4707], ["N", 0.8333, 1.0, 0.4707], ["N", 0.6667, 0.1667, 0.4707], ["N", 0.8333, 0.5, 0.4707], ["N", 0.0, 0.8333, 0.4707], ["N", 1.0, 0.3333, 0.4707], ["Ga", 0.1667, 0.6667, 0.4292], ["Ga", 0.3333, 1.0, 0.4292], ["Ga", 0.1667, 0.1667, 0.4292], ["Ga", 0.3333, 0.5, 0.4292], ["Ga", 0.5, 0.8333, 0.4292], ["Ga", 0.5, 0.3333, 0.4292], ["Ga", 0.6667, 0.6667, 0.4292], ["Ga", 0.8333, 1.0, 0.4292], ["Ga", 0.6667, 0.1667, 0.4292], ["Ga", 0.8333, 0.5, 0.4292], ["Ga", 0.0, 0.8333, 0.4292], ["Ga", 1.0, 0.3333, 0.4292], ["N", 0.0, 0.5, 0.4157], ["N", 0.1667, 0.8333, 0.4157], ["N", 0.0, 0.0, 0.4157], ["N", 0.1667, 0.3333, 0.4157], ["N", 0.3333, 0.6667, 0.4157], ["N", 0.3333, 0.1667, 0.4157], ["N", 0.5, 0.5, 0.4157], ["N", 0.6667, 0.8333, 0.4157], ["N", 0.5, 0.0, 0.4157], ["N", 0.6667, 0.3333, 0.4157], ["N", 0.8333, 0.6667, 0.4157], ["N", 0.8333, 0.1667, 0.4157], ["Ga", 0.0, 0.5, 0.3742], ["Ga", 0.1667, 0.8333, 0.3742], ["Ga", 0.0, 0.0, 0.3742], ["Ga", 0.1667, 0.3333, 0.3742], ["Ga", 0.3333, 0.6667, 0.3742], ["Ga", 0.3333, 0.1667, 0.3742], ["Ga", 0.5, 0.5, 0.3742], ["Ga", 0.6667, 0.8333, 0.3742], ["Ga", 0.5, 0.0, 0.3742], ["Ga", 0.6667, 0.3333, 0.3742], ["Ga", 0.8333, 0.6667, 0.3742], ["Ga", 0.8333, 0.1667, 0.3742], ["N", 0.1667, 0.6667, 0.3607], ["N", 0.3333, 1.0, 0.3607], ["N", 0.1667, 0.1667, 0.3607], ["N", 0.3333, 0.5, 0.3607], ["N", 0.5, 0.8333, 0.3607], ["N", 0.5, 0.3333, 0.3607], ["N", 0.6667, 0.6667, 0.3607], ["N", 0.8333, 1.0, 0.3607], ["N", 0.6667, 0.1667, 0.3607], ["N", 0.8333, 0.5, 0.3607], ["N", 0.0, 0.8333, 0.3607], ["N", 1.0, 0.3333, 0.3607], ["H", 0.3333, 1.0, 0.3391], ["H", 0.1667, 0.1667, 0.3391], ["H", 0.3333, 0.5, 0.3391], ["H", 0.5, 0.8333, 0.3391], ["H", 0.6667, 0.6667, 0.3391], ["H", 0.6667, 0.1667, 0.3391], ["H", 0.8333, 0.5, 0.3391], ["H", 0.0, 0.8333, 0.3391], ["H", 1.0, 0.3333, 0.3391], ["Ga", 0.9975, 0.5004, 0.9983], ["Ga", 0.1688, 0.8359, 0.0005], ["Ga", 0.9994, 0.9991, 0.0006], ["Ga", 0.1666, 0.3364, 0.0059], ["Ga", 0.3372, 0.6701, 0.9958], ["Ga", 0.338, 0.1685, 0.0015], ["Ga", 0.5009, 0.494, 0.999], ["Ga", 0.6728, 0.8428, 0.0017], ["Ga", 0.4996, 0.0026, 0.0012], ["Ga", 0.669, 0.3338, 0.001], ["Ga", 0.8281, 0.6699, 0.9956], ["Ga", 0.8343, 0.1684, 0.0013], ["N", 0.1685, 0.6668, 0.0115], ["N", 0.3324, 0.0004, 0.0155], ["N", 0.1677, 0.1682, 0.0129], ["N", 0.3351, 0.5025, 0.0127], ["N", 0.5012, 0.8355, 0.013], ["N", 0.5012, 0.3321, 0.0149], ["N", 0.6633, 0.6692, 0.0129], ["N", 0.8385, 0.0043, 0.0155], ["N", 0.6683, 0.1644, 0.0145], ["N", 0.8368, 0.5079, 0.0127], ["N", 0.9999, 0.8332, 0.0125], ["N", 0.9997, 0.3365, 0.0141], ["Ga", 0.1674, 0.6665, 0.0537], ["Ga", 0.3332, 0.9996, 0.0557], ["Ga", 0.1667, 0.1655, 0.0554], ["Ga", 0.3359, 0.5028, 0.0547], ["Ga", 0.4998, 0.8334, 0.0544], ["Ga", 0.5006, 0.3336, 0.0554], ["Ga", 0.6669, 0.6669, 0.0542], ["Ga", 0.8337, 0.0003, 0.0558], ["Ga", 0.6664, 0.1661, 0.0553], ["Ga", 0.8344, 0.5024, 0.054], ["Ga", 0.9991, 0.8318, 0.0541], ["Ga", 0.9985, 0.3341, 0.0556], ["N", 0.0, 0.5, 0.0686], ["N", 0.1667, 0.8333, 0.0686], ["N", 0.0, 0.0, 0.0686], ["N", 0.1667, 0.3333, 0.0686], ["N", 0.3333, 0.6667, 0.0686], ["N", 0.3333, 0.1667, 0.0686], ["N", 0.5, 0.5, 0.0686], ["N", 0.6667, 0.8333, 0.0686], ["N", 0.5, 0.0, 0.0686], ["N", 0.6667, 0.3333, 0.0686], ["N", 0.8333, 0.6667, 0.0686], ["N", 0.8333, 0.1667, 0.0686], ["Ga", 0.0, 0.5, 0.11], ["Ga", 0.1667, 0.8333, 0.11], ["Ga", 0.0, 0.0, 0.11], ["Ga", 0.1667, 0.3333, 0.11], ["Ga", 0.3333, 0.6667, 0.11], ["Ga", 0.3333, 0.1667, 0.11], ["Ga", 0.5, 0.5, 0.11], ["Ga", 0.6667, 0.8333, 0.11], ["Ga", 0.5, 0.0, 0.11], ["Ga", 0.6667, 0.3333, 0.11], ["Ga", 0.8333, 0.6667, 0.11], ["Ga", 0.8333, 0.1667, 0.11], ["N", 0.1667, 0.6667, 0.1236], ["N", 0.3333, 1.0, 0.1236], ["N", 0.1667, 0.1667, 0.1236], ["N", 0.3333, 0.5, 0.1236], ["N", 0.5, 0.8333, 0.1236], ["N", 0.5, 0.3333, 0.1236], ["N", 0.6667, 0.6667, 0.1236], ["N", 0.8333, 1.0, 0.1236], ["N", 0.6667, 0.1667, 0.1236], ["N", 0.8333, 0.5, 0.1236], ["N", 0.0, 0.8333, 0.1236], ["N", 1.0, 0.3333, 0.1236], ["Ga", 0.1667, 0.6667, 0.165], ["Ga", 0.3333, 1.0, 0.165], ["Ga", 0.1667, 0.1667, 0.165], ["Ga", 0.3333, 0.5, 0.165], ["Ga", 0.5, 0.8333, 0.165], ["Ga", 0.5, 0.3333, 0.165], ["Ga", 0.6667, 0.6667, 0.165], ["Ga", 0.8333, 1.0, 0.165], ["Ga", 0.6667, 0.1667, 0.165], ["Ga", 0.8333, 0.5, 0.165], ["Ga", 0.0, 0.8333, 0.165], ["Ga", 1.0, 0.3333, 0.165], ["N", 0.0, 0.5, 0.1786], ["N", 0.1667, 0.8333, 0.1786], ["N", 0.0, 0.0, 0.1786], ["N", 0.1667, 0.3333, 0.1786], ["N", 0.3333, 0.6667, 0.1786], ["N", 0.3333, 0.1667, 0.1786], ["N", 0.5, 0.5, 0.1786], ["N", 0.6667, 0.8333, 0.1786], ["N", 0.5, 0.0, 0.1786], ["N", 0.6667, 0.3333, 0.1786], ["N", 0.8333, 0.6667, 0.1786], ["N", 0.8333, 0.1667, 0.1786], ["Ga", 0.0, 0.5, 0.22], ["Ga", 0.1667, 0.8333, 0.22], ["Ga", 0.0, 0.0, 0.22], ["Ga", 0.1667, 0.3333, 0.22], ["Ga", 0.3333, 0.6667, 0.22], ["Ga", 0.3333, 0.1667, 0.22], ["Ga", 0.5, 0.5, 0.22], ["Ga", 0.6667, 0.8333, 0.22], ["Ga", 0.5, 0.0, 0.22], ["Ga", 0.6667, 0.3333, 0.22], ["Ga", 0.8333, 0.6667, 0.22], ["Ga", 0.8333, 0.1667, 0.22], ["N", 0.1667, 0.6667, 0.2336], ["N", 0.3333, 1.0, 0.2336], ["N", 0.1667, 0.1667, 0.2336], ["N", 0.3333, 0.5, 0.2336], ["N", 0.5, 0.8333, 0.2336], ["N", 0.5, 0.3333, 0.2336], ["N", 0.6667, 0.6667, 0.2336], ["N", 0.8333, 1.0, 0.2336], ["N", 0.6667, 0.1667, 0.2336], ["N", 0.8333, 0.5, 0.2336], ["N", 0.0, 0.8333, 0.2336], ["N", 1.0, 0.3333, 0.2336], ["H", 0.3333, 1.0, 0.2552], ["H", 0.1667, 0.1667, 0.2552], ["H", 0.3333, 0.5, 0.2552], ["H", 0.5, 0.8333, 0.2552], ["H", 0.6667, 0.6667, 0.2552], ["H", 0.6667, 0.1667, 0.2552], ["H", 0.8333, 0.5, 0.2552], ["H", 0.0, 0.8333, 0.2552], ["H", 1.0, 0.3333, 0.2552], ["O", 0.0486, 0.5228, 0.6324], ["P", 0.5925, 0.5732, 0.6853], ["O", 0.4191, 0.4612, 0.8968], ["O", 0.3493, 0.2509, 0.8659], ["O", 0.8988, 0.5975, 0.7282], ["O", 0.3364, 0.005, 0.9195], ["O", 0.7699, 0.6308, 0.8155], ["O", 0.3748, 0.1517, 0.6355], ["O", 0.3977, 0.1706, 0.7716], ["O", 0.8602, 0.018, 0.7255], ["O", 0.897, 0.4464, 0.7958], ["O", 0.9204, 0.573, 0.927], ["O", 0.3997, 0.6869, 0.7048], ["La", 0.61, 0.6306, 0.8603], ["O", 0.2094, 0.4291, 0.6978], ["P", 0.3527, 0.7772, 0.79], ["O", 0.205, 0.2435, 0.7704], ["O", 0.5204, 0.1397, 0.6768], ["P", 0.9331, 0.9571, 0.8511], ["O", 0.0753, 0.0088, 0.8635], ["O", 0.1205, 0.7941, 0.8912], ["P", 0.8543, 0.0232, 0.9502], ["O", 0.9183, 0.8907, 0.8198], ["O", 0.3658, 0.6797, 0.958], ["P", 0.9344, 0.3527, 0.8127], ["P", 0.2166, 0.0244, 0.7136], ["La", 0.53, 0.1326, 0.7382], ["O", 0.8964, 0.069, 0.8443], ["O", 0.5465, 0.5107, 0.6566], ["O", 0.7018, 0.6283, 0.904], ["O", 0.3981, 0.3433, 0.804], ["La", 0.94, 0.7955, 0.9147], ["La", 0.2384, 0.9342, 0.8508], ["O", 0.2867, 0.9346, 0.7183], ["La", 0.6562, 0.0284, 0.8153], ["O", 0.3099, 0.6906, 0.6331], ["O", 0.634, 0.1632, 0.781], ["P", 0.7665, 0.0682, 0.7122], ["O", 0.1595, 0.2951, 0.8826], ["La", 0.5209, 0.8602, 0.6681], ["O", 0.8611, 0.025, 0.9185], ["P", 0.3356, 0.0108, 0.9508], ["O", 0.6657, 0.3977, 0.7453], ["La", 0.2692, 0.7469, 0.9153], ["O", 0.8724, 0.1584, 0.9633], ["O", 0.144, 0.7855, 0.6317], ["O", 0.5002, 0.4676, 0.9613], ["La", 0.9186, 0.2378, 0.8805], ["O", 0.1971, 0.8705, 0.9609], ["P", 0.743, 0.5414, 0.7319], ["O", 0.6623, 0.039, 0.8753], ["P", 0.5022, 0.2659, 0.8621], ["O", 0.3996, 0.8763, 0.8736], ["O", 0.8069, 0.2192, 0.7173], ["P", 0.3108, 0.3715, 0.8745], ["O", 0.5071, 0.0231, 0.6314], ["O", 0.3157, 0.3624, 0.6222], ["O", 0.1985, 0.6625, 0.7859], ["O", 0.974, 0.9983, 0.9614], ["La", 0.6487, 0.4069, 0.9281], ["O", 0.0634, 0.4269, 0.8322], ["O", 0.9631, 0.7834, 0.7801], ["O", 0.8582, 0.2242, 0.6313], ["P", 0.1645, 0.6687, 0.6448], ["La", 0.5626, 0.6677, 0.9378], ["O", 0.3297, 0.5293, 0.7461], ["La", 0.9756, 0.0384, 0.7738], ["O", 0.6432, 0.8373, 0.6348], ["O", 0.6833, 0.3175, 0.9646], ["O", 0.9673, 0.2584, 0.7932], ["O", 0.9637, 0.9243, 0.6289], ["La", 0.2447, 0.4491, 0.8001], ["O", 0.6113, 0.9675, 0.7205], ["P", 0.545, 0.8882, 0.8746], ["O", 0.3315, 0.1387, 0.9627], ["La", 0.6459, 0.3587, 0.8003], ["O", 0.7672, 0.0474, 0.6796], ["O", 0.3441, 0.4667, 0.8483], ["O", 0.0943, 0.5005, 0.9102], ["O", 0.405, 0.8566, 0.7616], ["P", 0.5125, 0.1551, 0.6455], ["La", 0.2873, 0.2721, 0.671], ["O", 0.7104, 0.8996, 0.962], ["O", 0.0298, 0.7447, 0.8293], ["O", 0.4605, 0.9999, 0.9629], ["La", 0.5842, 0.7716, 0.7513], ["O", 0.6017, 0.4117, 0.85], ["La", 0.9158, 0.944, 0.6717], ["O", 0.3747, 0.8784, 0.8137], ["O", 0.8281, 0.8374, 0.8693], ["O", 0.6601, 0.7298, 0.689], ["O", 0.4364, 0.6995, 0.7949], ["O", 0.06, 0.1903, 0.6663], ["P", 0.3347, 0.5357, 0.7143], ["O", 0.8008, 0.6906, 0.9588], ["O", 0.1574, 0.6616, 0.6761], ["O", 0.6352, 0.2911, 0.6334], ["P", 0.3008, 0.2049, 0.7882], ["O", 0.198, 0.0794, 0.806], ["O", 0.7047, 0.6421, 0.7451], ["P", 0.9689, 0.4656, 0.9294], ["O", 0.6889, 0.5197, 0.6987], ["O", 0.549, 0.2446, 0.8903], ["La", 0.1135, 0.7503, 0.7488], ["O", 0.0978, 0.9677, 0.736], ["O", 0.5661, 0.8199, 0.8478], ["La", 0.956, 0.319, 0.6708], ["O", 0.8078, 0.2643, 0.8332], ["O", 0.5307, 0.7922, 0.8998], ["O", 0.7349, 0.9313, 0.7812], ["O", 0.0168, 0.4684, 0.9606], ["O", 0.8473, 0.326, 0.9188], ["O", 0.3281, 0.1789, 0.7157], ["P", 0.9198, 0.747, 0.8112], ["O", 0.4809, 0.1577, 0.8396], ["O", 0.1518, 0.0054, 0.6839], ["O", 0.4562, 0.4943, 0.7054]]}, "definitions": "The barrier for holes is the channel's valence edge less the insulator's, and that for electrons is the insulator's conduction edge less the channel's. By our own rule, the glass's valence edge passes over one filled level for every 20 anions, which in oxides usually puts it 0.2 to 0.7 eV under the highest, and with nitrogen can put it further. Its conduction edge passes over up to as many empty levels that are spread over fewer than ten atoms.", "run_times": ["r²SCAN and HSE06 on the channel's crystal (4 atoms): 11 s on 16 vCPUs (Intel Xeon).", "melt, quench and vibrations of the glass with PET-MAD, 6 runs (102 atoms): 2,076 to 2,611 s each on 4 vCPUs (AMD EPYC).", "r²SCAN relaxation of the glass in the DFT code, 6 runs (102 atoms): 250 to 768 s each on 16 vCPUs (AMD EPYC, Intel Xeon).", "levels of the glass in the DFT code, once with HSE06 and twice with dielectric-dependent PBE0, 6 runs (102 atoms): 249 to 305 s each on 16 vCPUs (AMD EPYC).", "melt and quench of the insulator on the channel with PET-MAD, 10 runs (285 atoms): 824 to 2,531 s each on 16 vCPUs (AMD EPYC, Intel Xeon).", "r²SCAN relaxation of the stack in the DFT code, 10 runs (375 atoms): 431 to 1,050 s each on 16 vCPUs (AMD EPYC, Intel Xeon)."]}